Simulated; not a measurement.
{"formula": "C22H24CoN4O8", "space_group": "P-1", "property": "magnetic ordering temperature, exchange couplings and magnons", "method": {"name": "r²SCAN+rVV10 fit to collinear orders' energies, with a classical Monte Carlo", "program": "The DFT code and UppASD 6.0.2", "known_error": "On insulators in our tests, it came within a quarter of the measured ordering temperature for 8 of 17, and was mostly too high."}, "notes": ["These values belong to the calculated collinear order, which may well not be the real one, and another order would have others.", "The couplings are from the energies of collinear orders, with the relaxed crystal held. 14 runs were made, in cells of up to 118 atoms. The k-meshes have 12 points.", "The model leaves out anisotropy, which can hold a collinear order against a small gain.", "The Curie–Weiss temperature is much rougher than an ordering temperature, and can have the wrong sign where couplings compete.", "A coupling's neighbours are the number of such pairs that an atom of its first site has, on average.", "With the same couplings, quantum spins S would have mean-field and Curie–Weiss temperatures (S + 1)/S times as large as these classical ones.", "The remaining notes are on the crystal's structure and ground state.", "Without a U, the gap in r²SCAN+rVV10 of a compound with moments on an open d shell can be several times too narrow.", "r²SCAN+rVV10 can choose the wrong magnetic order, or give one to a crystal that really has none."], "caution": "Some of these results are doubtful; see the notes after them.", "structure": {"cell": {"a": 7.286, "b": 8.823, "c": 9.205, "alpha": 79.23, "beta": 80.43, "gamma": 70.46}, "sites": [["N", "2i", 0.1507, 0.9506, 0.7898], ["N", "2i", 0.297, 0.7894, 0.6162], ["H", "2i", 0.047, 0.295, 0.7031], ["H", "2i", 0.0469, 0.5987, 0.0448], ["H", "2i", 0.1117, 0.4098, 0.4385], ["H", "2i", 0.2354, 0.6935, 0.8427], ["H", "2i", 0.2322, 0.4396, 0.0492], ["H", "2i", 0.2134, 0.7066, 0.1069], ["H", "2i", 0.2666, 0.2338, 0.2477], ["H", "2i", 0.2785, 0.7262, 0.3476], ["H", "2i", 0.3712, 0.7953, 0.0666], ["H", "2i", 0.3684, 0.9343, 0.31], ["H", "2i", 0.3876, 0.0575, 0.9089], ["H", "2i", 0.4563, 0.4728, 0.2464], ["Co", "1a", 0, 0, 0], ["C", "2i", 0.115, 0.2164, 0.6188], ["C", "2i", 0.1516, 0.2795, 0.4712], ["C", "2i", 0.1682, 0.0477, 0.6541], ["C", "2i", 0.2287, 0.8001, 0.7616], ["C", "2i", 0.2414, 0.1789, 0.3615], ["C", "2i", 0.2589, 0.9478, 0.5428], ["C", "2i", 0.3003, 0.1681, 0.9588], ["C", "2i", 0.2982, 0.011, 0.3952], ["C", "2i", 0.3778, 0.6287, 0.4136], ["C", "2i", 0.3987, 0.6431, 0.5574], ["C", "2i", 0.4791, 0.4856, 0.3562], ["O", "2i", 0.1208, 0.1868, 0.9961], ["O", "2i", 0.156, 0.5333, 0.1006], ["O", "2i", 0.2299, 0.8141, 0.1001], ["O", "2i", 0.386, 0.2648, 0.9744]], "relaxed_in": "r²SCAN+rVV10", "starting_structure": "a measured one from the Crystallography Open Database"}, "values": {"curie_temperature_K": null, "mean_field_temperature_K": null, "curie_weiss_temperature_K": -0.65, "model_keeps_the_order": false, "magnon_bandwidth_meV": null, "mean_spins_with_what_they_induce_μB": {"Co": 3.0}, "chief_couplings": [{"pair": "Co–Co", "distance_Å": 7.29, "neighbours": 2, "J_meV": -0.08}, {"pair": "Co–Co", "distance_Å": 9.21, "neighbours": 2, "J_meV": 0.0}]}, "ground_state": {"method": "r²SCAN+rVV10", "program": "dft", "energy_above_hull_meV_per_atom": 158, "magnetic_order": "ferromagnetic", "kind_of_order_is_decided_in_this_method": false}, "notes_on_the_results": {"notes": ["They are fitted to E = −Σ J e·e over pairs of unit vectors, so a positive J favours parallel spins. There are 4 couplings, out to 9.4 Å, which take in those of longer bonds. Of the couplings, 2 are too small to tell from none, and taken as none. The fit misses the energies by 0.00 meV per spin, where those energies span 0.17 meV per spin. One of the orders lies 0.17 meV per spin below the calculated order.", "All of one atom's couplings add up to: Co −0.17 meV.", "Cooled in UppASD, the model ends in a spiral or canted state, 0.17 meV per spin below this order. In that state the Co–Co pairs at 7.29 Å that are parallel in this order have a mean cosine of −1.00, and the Co–Co pairs at 9.21 Å that are parallel in this order have a mean cosine of −1.00.", "In a classical Monte Carlo (UppASD) the cooled state orders at 0.13 K, against 0.65 K in mean field. Since that state isn't the collinear order that was calculated, neither of its temperatures is given as a value. In one direction its order has next to no stiffness, since its layers or chains are hardly coupled or since couplings cancel, and a lone layer or chain of such spins never quite orders. So the Monte Carlo's figure is only an estimate: the temperature at which the order spreads across the finite sample that was simulated, or across one of its layers. Whether and where the real crystal orders would depend on its anisotropy and on quantum fluctuations, which are left out.", "The remaining notes are on the crystal's structure and ground state.", "Its volume ends 6% smaller than in the measured structure from which it began. The calculation leaves out thermal and zero-point expansion.", "The magnetic order is undecided, since the lowest states are too close to rank with confidence. The spins lie 7.3 Å or more apart and hardly couple, so they would be paramagnetic at all but the lowest temperatures."]}, "run_times": {"this_property": ["r²SCAN+rVV10 single point, 14 runs (118 atoms, 12 k-points, spin-polarised): 27 to 36 s each on 16 vCPUs (AMD EPYC), summing to 7.3 min.", "UppASD, classical Heisenberg Monte Carlo temperature scan with the model's ground state (1 spin and 2 couplings per cell, supercells of some thousands of spins): 22 s on 16 vCPUs (Intel Xeon).", "Together these used 2.0 vCPU-hours."]}}